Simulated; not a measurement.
{"subject": "Segregation of Si to the coincidence interface of Rh(111) with Ti(0001)", "series": ["Guests at the coincidence interface of Rh(111) with Ti(0001), in which the guest changes", "Si at the interfaces of Rh (fcc), in which the other material or the faces that meet changes"], "method": "Plane-wave PAW r²SCAN, at a cutoff of 450 eV, with no spin–orbit coupling, zero-point energy or entropy. The periodic cell has 148 sites and one guest for every 1.00 nm² of the interface, 10.7 Å from its images. Its size is fixed, and its second interface, whose atoms are held, is 13.2 Å away across the Rh. The learned potential PET-MAD proposed forms at the interface from 72 starts. r²SCAN relaxed 14 of those forms, mostly the likeliest to be lowest. The perfect crystal, in a cell of 108 sites, was searched likewise. The starts had the guest both on sites and in holes, and an atom that it replaces goes to the perfect crystal. A guest beside a vacancy wasn't tried, and a large one may lie lower there. Nor was it tried on the sites of the Ti or inside that, where it may lie lower. Relaxations ran to 0.015 eV/Å, looser than the program's default, on 4 k-points with a Gaussian smearing of 0.25 eV. Each energy is a single point on 25 k-points, at a smearing of 0.15 eV, with a search for lower electronic states, extrapolated to no smearing. In those the program solves a few k-points and interpolates to the rest, which isn't its default, and the search's trials take a coarser mesh. The other cells' meshes are about as dense. The other methods are such single points on r²SCAN's lowest structures, scaled to their own volume of Rh: PBEsol (360 eV, lengths × 0.9943) and RPBE (360 eV, lengths × 1.0142). Neighbours are an element's atoms up to 1.25 times as far as its nearest. A Bader charge is left out where the program warned that the basins are ill-defined. A segregation energy is a form's energy less that of the guest's lowest form in the perfect crystal, so a negative one means that the interface binds it. Whether the guest would dissolve or precipitate isn't tested.", "known_errors": "In our tests on 6 cases at interfaces, twice the area moved the lowest segregation energy by 0.04 eV on average (8% of the mean size, and at most 0.11 eV), and the change in the work of separation by 0.07 eV on average (8% of the mean size, and at most 0.18 eV). Harder searches on other potentials found a form over 0.05 eV lower, in the bulk or at the interface, in none of 20 random cases, and on the faces in 4 of 20. None of those tests had a compound wire or SiO2. ", "lab_check": "Too few measurements could be compared to pass or fail our segregation energies at interfaces. Against the only one, a loosely measured enthalpy at Al's interface with Al₂O₃, r²SCAN bound the guest too weakly, by 57% of the measured size.", "clean_interface": {"method": "r²SCAN", "surface_cells_of_wire_and_partner": [16, 13], "angle_between_their_shortest_lattice_vectors_deg": 13.9, "wire_strain_percent": 0, "partner_principal_strains_percent": [1.6, 1.6], "wire_thickness_A": 13.2, "partner_thickness_A": 9.0, "wire_atoms_in_a_full_layer": 16, "wire_atoms_added_at_the_interface": 0, "wires_outer_layers": [{"atoms": 16, "spacing_from_the_partners_first_layer_A": 2.08}], "pairs_across_the_interface": {"Rh-Ti": {"shortest_A": 2.28, "within_3.62_A": {"pairs_per_nm2": 54.0, "mean_A": 2.86}}}, "work_of_separation_J_m2": 5.47, "work_of_parting_one_layer_within_the_wire_J_m2": 3.25, "found_by": "learned potentials' searches over translations and the number of the wire's atoms, with the lowest forms relaxed in r²SCAN. The orientation and termination were chosen, and the interface was kept sharp."}, "doubts": ["Some of these results are doubtful; see the notes after them."], "in_the_perfect_crystal": [{"form": "in place of Rh", "r²SCAN": {"site_without_the_guest": {"neighbours": "12 Rh at a mean 2.69 Å", "Voronoi_volume_A3": 13.7}, "guest_to_neighbours_A": {"Rh": [2.66, 2.66, 2.66, 2.66, 2.66, 2.66, 2.66, 2.66, 2.66, 2.66, 2.66, 2.66]}, "guest_Voronoi_volume_A3": 13.3, "largest_move_of_the_host_A": 0.03, "guest_Bader_charge_e": 0.66, "guest_Hirshfeld_moment_muB": 0.0}, "PBEsol": {"guest_Hirshfeld_moment_muB": 0.0}, "RPBE": {"guest_Hirshfeld_moment_muB": 0.0}}], "at_the_interface": [{"form": "in place of Rh, 3.3 Å from the plane", "such_places_per_nm2": 3.0, "r²SCAN": {"site_without_the_guest": {"neighbours": "12 Rh at a mean 2.71 Å", "Voronoi_volume_A3": 14.0}, "guest_to_neighbours_A": {"Rh": [2.58, 2.6, 2.61, 2.64, 2.65, 2.65, 2.65, 2.66, 2.67, 2.75, 2.84, 2.89]}, "guest_Voronoi_volume_A3": 13.6, "largest_move_of_the_host_A": 0.05, "guest_Bader_charge_e": 0.59, "guest_Hirshfeld_moment_muB": 0.0, "segregation_energy_eV": 0.06}, "PBEsol": {"guest_Hirshfeld_moment_muB": 0.0}, "RPBE": {"guest_Hirshfeld_moment_muB": 0.0}}, {"form": "in place of Rh, 3.3 Å from the plane", "such_places_per_nm2": 3.0, "r²SCAN": {"site_without_the_guest": {"neighbours": "12 Rh at a mean 2.71 Å", "Voronoi_volume_A3": 14.0}, "guest_to_neighbours_A": {"Rh": [2.6, 2.61, 2.61, 2.63, 2.64, 2.65, 2.65, 2.69, 2.71, 2.74, 2.84, 2.89]}, "guest_Voronoi_volume_A3": 13.7, "largest_move_of_the_host_A": 0.07, "guest_Bader_charge_e": 0.58, "guest_Hirshfeld_moment_muB": 0.0, "segregation_energy_eV": 0.07}}, {"form": "in place of Rh, 3.3 Å from the plane", "such_places_per_nm2": 3.0, "r²SCAN": {"site_without_the_guest": {"neighbours": "12 Rh at a mean 2.70 Å", "Voronoi_volume_A3": 13.9}, "guest_to_neighbours_A": {"Rh": [2.53, 2.59, 2.6, 2.6, 2.62, 2.65, 2.66, 2.69, 2.7, 2.76, 2.85, 2.92]}, "guest_Voronoi_volume_A3": 13.5, "largest_move_of_the_host_A": 0.14, "guest_Bader_charge_e": 0.61, "guest_Hirshfeld_moment_muB": 0.0, "segregation_energy_eV": 0.07}}, {"form": "in place of Rh, 1.1 Å from the plane", "such_places_per_nm2": 3.0, "r²SCAN": {"site_without_the_guest": {"neighbours": "1 Ti at a mean 2.28 Å and 9 Rh at a mean 2.69 Å", "Voronoi_volume_A3": 13.9}, "guest_off_that_site_A": 0.46, "guest_to_neighbours_A": {"Rh": [2.36, 2.39, 2.39, 2.57, 2.59, 2.59, 2.74, 2.75, 2.79], "Ti": [2.51]}, "guest_Voronoi_volume_A3": 12.7, "largest_move_of_the_host_A": 0.29, "guest_Hirshfeld_moment_muB": 0.0, "segregation_energy_eV": 0.08}}, {"form": "in place of Rh, 3.4 Å from the plane (the tightest site)", "such_places_per_nm2": 1.0, "r²SCAN": {"site_without_the_guest": {"neighbours": "12 Rh at a mean 2.69 Å", "Voronoi_volume_A3": 13.7}, "guest_to_neighbours_A": {"Rh": [2.56, 2.56, 2.56, 2.65, 2.66, 2.66, 2.7, 2.71, 2.71, 2.73, 2.73, 2.73]}, "guest_Voronoi_volume_A3": 13.3, "largest_move_of_the_host_A": 0.07, "guest_Bader_charge_e": 0.61, "guest_Hirshfeld_moment_muB": 0.0, "segregation_energy_eV": 0.08}}, {"form": "in place of Rh, 3.3 Å from the plane", "such_places_per_nm2": 3.0, "r²SCAN": {"site_without_the_guest": {"neighbours": "12 Rh at a mean 2.71 Å", "Voronoi_volume_A3": 14.0}, "guest_to_neighbours_A": {"Rh": [2.61, 2.61, 2.62, 2.63, 2.64, 2.65, 2.66, 2.73, 2.73, 2.76, 2.77, 2.81]}, "guest_Voronoi_volume_A3": 13.7, "largest_move_of_the_host_A": 0.06, "guest_Bader_charge_e": 0.57, "guest_Hirshfeld_moment_muB": 0.0, "segregation_energy_eV": 0.09}}, {"form": "in place of Rh, 1.0 Å from the plane (the roomiest site)", "such_places_per_nm2": 3.0, "r²SCAN": {"site_without_the_guest": {"neighbours": "3 Ti at a mean 2.71 Å and 9 Rh at a mean 2.72 Å", "Voronoi_volume_A3": 14.1}, "guest_off_that_site_A": 0.39, "guest_to_neighbours_A": {"Rh": [2.44, 2.45, 2.51, 2.52, 2.57, 2.68, 2.72, 2.76, 2.81], "Ti": [2.73, 2.96]}, "guest_Voronoi_volume_A3": 13.5, "largest_move_of_the_host_A": 0.16, "guest_Hirshfeld_moment_muB": 0.0, "segregation_energy_eV": 0.53}}], "lowest_form": {"segregation_energy_eV": {"r²SCAN": 0.06, "PBEsol": 0.02, "RPBE": 0.03}, "agreement": "In r²SCAN the guest prefers the bulk. In PBEsol and RPBE the value is within 0.05 eV of zero. They span 0.04 eV, or 67% of the largest."}, "cohesion": {"method": "The cell is parted between its two materials by 13 Å of vacuum, with a dipole correction, and relaxed. The change in the work of separation is the guest's energy on the faces less that in its lowest form at the interface (Rice and Wang's measure), so a positive one strengthens it and a negative one embrittles it. This is ideal brittle parting, with no plasticity, and it matters only as far as the guest gathers there. r²SCAN relaxed 5 of the potential's forms on the faces. The two materials stay joined at the cell's second interface.", "lab_check": "This sort missed its lab check, of the sign of a guest's effect on adhesion. With the guest in the lowest form that counted on either face, r²SCAN (in some cases r²SCAN+rVV10) had the right sign in 12 of 13 cases where it lowers a measured adhesion, and in 6 of 11 where it raises one (3 of 11 before we found values on oxides' faces unsound, and stopped counting them). With the guest kept on the wire's face those were 9 of 13 and 9 of 11. Most of the measurements are loose, and a bare face can be far more reactive than a real one.", "doubts": ["Some of these results are doubtful; see the notes after them."], "with_the_guest_on_the_face_of_the_wire": {"form": "in place of Rh, 0.1 Å beneath the outermost plane of the face of Rh", "r²SCAN": {"site_without_the_guest": {"neighbours": "9 Rh at a mean 2.68 Å"}, "guest_to_neighbours_A": {"Rh": [2.52, 2.52, 2.52, 2.67, 2.67, 2.67, 2.67, 2.67, 2.67]}, "largest_move_of_the_host_A": 0.03, "guest_Bader_charge_e": 0.52, "guest_Hirshfeld_moment_muB": 0.01, "change_in_work_function_eV": -0.03, "segregation_energy_eV": -0.6}, "PBEsol": {"guest_Hirshfeld_moment_muB": 0.0}, "RPBE": {"guest_Hirshfeld_moment_muB": 0.0}, "change_in_work_of_separation_eV_per_guest": {"r²SCAN": -0.66, "PBEsol": -0.64, "RPBE": -0.55}}, "with_the_guest_on_the_face_of_the_other_material": {"form": "added, 1.6 Å beyond the outermost plane of the face of Ti", "r²SCAN": {"guest_to_neighbours_A": {"Ti": [2.41, 2.53, 2.76, 2.82]}, "largest_move_of_the_host_A": 0.42, "guest_Hirshfeld_moment_muB": 0.08, "change_in_work_function_eV": 0.3}, "PBEsol": {"guest_Hirshfeld_moment_muB": 0.0}, "RPBE": {"guest_Hirshfeld_moment_muB": 0.03}}, "notes_on_the_results": {"doubts": ["In r²SCAN, PBEsol and RPBE, on the faces, the cell without the guest is magnetic, and the guest can change its moments.", "The clean Rh parts more easily within itself, so this isn't where the joint would break, and its own atoms may also gain by staying on the other face."]}}, "structure": {"about": "The lowest form at the interface, relaxed in r²SCAN, in Å, from the guest outwards. The interface is normal to z.", "cell": [[10.749, 0.0, 0.0], [-5.375, 9.309, 0.0], [-5.375, 3.103, 22.149]], "atoms": "Si 0.00 0.00 0.00; Rh 0.00 -1.52 -2.09; Rh 1.33 0.79 -2.10; Rh -1.34 0.77 -2.11; Rh -1.31 -2.29 0.10; Rh 2.65 0.02 0.09; Rh 1.35 -2.28 0.09; Rh 1.31 2.31 0.09; Rh -1.35 2.29 0.06; Rh -2.67 -0.02 0.06; Rh -0.07 1.47 2.32; Rh 1.33 -0.76 2.39; Rh -1.40 -0.83 2.38; Rh 2.69 -1.53 -2.10; Rh -2.69 -1.55 -2.11; Rh 0.00 3.12 -2.11; Rh -2.76 1.49 2.26; Rh 2.63 1.64 2.39; Rh 0.09 -3.11 2.39; Ti -0.25 -0.23 4.43; Rh 1.34 -0.76 -4.29; Rh -1.34 -0.76 -4.30; Rh 0.01 1.56 -4.30; Rh -1.34 -3.86 -2.11; Rh 1.35 -3.85 -2.11; Rh 4.01 0.81 -2.11; Rh 0.04 -4.62 0.06; Rh 2.68 3.13 -2.11; Rh -2.68 3.11 -2.12; Rh -4.03 0.79 -2.12; Rh 4.03 -2.28 0.10; Rh 3.99 2.37 0.06; Rh -1.28 3.81 2.34; Rh -4.04 -2.31 0.09; Rh 0.00 4.65 0.09; Rh -4.03 2.34 0.03; Rh 4.00 -0.67 2.38; Rh -2.73 -3.09 2.39; Rh 1.36 3.92 2.38; Rh 2.78 -3.09 2.38; Rh -4.14 -0.77 2.34; Ti 0.58 2.59 4.39; Ti 2.63 0.34 4.45; Rh 0.00 -3.08 -4.31; Rh -2.69 1.56 -4.30; Rh 2.69 1.58 -4.31; Ti 1.68 -2.42 4.44; Rh -2.68 -4.62 0.09; Ti -2.29 1.98 4.43; Rh 2.72 -4.62 0.06; Rh -5.40 0.04 0.07; Ti -3.09 -0.98 4.43; Ti -1.20 -3.12 4.42; Rh 4.01 -0.76 -4.29; Rh 2.69 -3.09 -4.29; Rh -2.69 -3.08 -4.30; Rh -1.33 3.88 -4.29; Rh -4.04 -0.76 -4.29; Rh -3.93 3.87 2.24; Rh 1.35 3.89 -4.30; Rh 4.04 -3.86 -2.10; Rh 5.37 -1.53 -2.10; Rh -5.41 1.67 2.26; Rh -0.01 0.01 -6.49; Rh -5.38 3.13 -2.11; Ti 4.66 -1.80 4.41; Rh 5.39 -3.12 2.37; Ti -1.64 4.79 4.42; Ti 0.95 0.92 6.69; Ti -5.20 0.99 4.43; Ti 0.08 -1.95 6.69; Ti -1.96 0.21 6.69; Rh -1.31 2.32 -6.47; Rh -2.73 0.00 -6.47; Rh -1.37 -2.30 -6.50; Rh 2.68 0.03 -6.50; Rh 1.36 -2.31 -6.50; Rh 1.36 2.36 -6.50; Rh -4.03 3.90 -4.29; Rh -5.38 1.57 -4.28; Ti 3.01 -1.28 6.70; Ti -1.07 3.07 6.71; Rh 5.37 -3.09 -4.30; Ti -4.60 4.03 4.42; Ti -2.80 -2.66 6.74; Ti 1.79 3.75 6.73; Rh 0.00 -4.60 -6.47; Rh -4.03 2.34 -6.43; Rh 4.04 2.38 -6.46; Rh 4.03 -2.34 -6.50; Rh 6.72 -3.86 -2.11; Rh -6.68 3.99 2.33; Ti -4.03 2.34 6.67; Ti -4.86 -0.58 6.72; Rh 5.34 0.00 -6.47; Rh 2.72 -4.66 -6.47; Rh -1.38 0.70 -8.74; Rh -6.72 3.92 -4.29; Rh 1.33 0.76 -8.79; Rh 0.04 -1.53 -8.79; Ti 6.72 -3.89 4.49; Ti -3.22 5.18 6.69; Ti -0.31 -0.26 9.05; Ti 5.05 -3.41 6.74; Ti -7.35 3.17 4.42; Rh 0.05 3.04 -8.79; Rh 2.67 -1.51 -8.79; Rh -2.79 -1.51 -8.78; Ti 2.61 0.42 9.05; Ti 0.54 2.60 9.05; Ti -2.35 1.88 9.00; Ti 1.74 -2.46 9.05; Rh -2.66 3.02 -8.66; Rh 6.70 -2.32 -6.50; Ti -3.19 -0.95 9.02; Rh -4.13 0.82 -8.66; Rh 5.39 -4.65 -6.49; Rh 3.97 0.87 -8.74; Rh -1.30 -3.78 -8.79; Ti -1.17 -3.14 9.05; Rh 1.44 -3.85 -8.74; Ti -6.89 1.61 6.69; Rh 2.76 3.19 -8.78; Ti -6.13 4.51 6.72; Ti -1.60 4.71 9.02; Ti 4.67 -1.75 9.05; Rh 5.28 -1.54 -8.79; Rh 4.06 -3.97 -8.78; Ti -5.26 1.12 9.00; Rh -5.30 3.19 -8.66; Ti -4.47 4.02 9.00; Ti -0.71 1.50 -10.83; Ti 1.34 -0.76 -10.90; Ti -1.48 -1.53 -10.81; Ti 2.09 2.07 -10.81; Rh 8.06 -4.61 -6.49; Ti -3.46 0.65 -10.83; Ti 0.41 -3.67 -10.83; Ti 4.33 -0.11 -10.83; Ti 3.42 -2.83 -10.81; Rh 6.72 -3.86 -8.81; Ti -7.30 3.26 9.02; Ti 4.96 2.70 -10.83; Ti 2.53 -5.62 -10.83; Ti 6.39 -2.21 -10.85; Ti 5.45 -4.97 -10.85; Ti -9.41 5.44 9.08; Ti 8.31 -4.41 -10.85"}, "notes_on_the_results": {"doubts": ["Some forms at the interface were set aside, since their host stayed below the clean cell's energy without the guest. So that cell isn't its own lowest form."]}, "run_times": ["relaxations with the learned potential PET-MAD, which propose the guest's sites, 3 runs (108 to 148 atoms): 167 to 381 s each on 16 vCPUs (AMD EPYC, Intel Xeon).", "r²SCAN relaxation, 21 runs (108 to 149 atoms): 100 to 1,575 s each on 8 vCPUs (AMD EPYC, AMD EPYC 9755, Intel Xeon).", "r²SCAN single point, with a search for lower electronic states, in the DFT code, 3 runs (108 to 148 atoms): 33 to 48 s each on one H200.", "PBEsol stresses of the perfect crystal, for its lattice, in the DFT code (1 atoms): 6 s on 16 vCPUs (AMD EPYC).", "PBEsol single point, with a search for lower electronic states, in the DFT code, 2 runs (108 atoms): 144 to 191 s each on 8 vCPUs (AMD EPYC).", "RPBE stresses of the perfect crystal, for its lattice, in the DFT code (1 atoms): 5 s on 16 vCPUs (AMD EPYC).", "RPBE single point, with a search for lower electronic states, in the DFT code, 2 runs (108 atoms): 247 to 358 s each on 8 vCPUs (AMD EPYC).", "r²SCAN single point, with a search for lower electronic states, in the DFT code (148 atoms): 2,923 s on 16 vCPUs (AMD EPYC).", "r²SCAN single point, with a search for lower electronic states, in the DFT code, 10 runs (148 to 149 atoms): 53 to 107 s each on one H100.", "PBEsol single point, with a search for lower electronic states, in the DFT code, 5 runs (148 to 149 atoms): 32 to 48 s each on one H100.", "PBEsol single point, with a search for lower electronic states, in the DFT code (148 atoms): 2,052 s on 16 vCPUs (Intel Xeon).", "RPBE single point, with a search for lower electronic states, in the DFT code, 5 runs (148 to 149 atoms): 32 to 35 s each on one H100.", "RPBE single point, with a search for lower electronic states, in the DFT code (148 atoms): 854 s on 16 vCPUs (AMD EPYC).", "r²SCAN relaxation (148 atoms): 29 s on one H200.", "r²SCAN relaxation, 6 runs (148 to 149 atoms): 34 to 93 s each on one H100."]}